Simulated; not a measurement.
{"material": "amorphous SiO₂/largely crystalline HfO₂ with an oxide layer of 75% Sn and 25% Nd", "family": "dipole layers between amorphous silica and largely crystalline hafnia", "design": {"dopant": "Sn", "codopant": "Nd", "share": 25}, "added_cations_1e14_per_cm2": {"Nd": 1.81, "Sn": 5.44}, "method": "Learned potentials made this structure. NEP89 quenched the two films, and PET-MAD relaxed them, and then, with every mass set to 25 u, melted the middle of the stack at 5000 K, held it at 3200 K for 4.5 ps, cooled it to 1400 K in 9 ps and then to 100 K, and relaxed it. r²SCAN in our DFT code at 500 eV (PAW, Γ point, dipole correction) then relaxed it for up to 12 steps, towards 0.12 eV/Å. Atoms tagged 0 stayed where the potentials put them, and those tagged 2 moved as one body. The undoped stacks' and crystalline oxides' values were calculated beforehand in our DFT code, with the same PAW files. A threshold shift is the vacuum step of a blank, which is the same stack with a layer of HfO₂, less this stack's. The learned potential is poor for open 4f shells, so it melted La in place of Nd, and only the DFT relaxation tells the two apart. There Nd is trivalent, with its 4f electrons held in the core, so their levels are left out of the gap.", "check_against_measurements": "This method missed its check: for six elements, differences between mean shifts were 0.32 V off, where 0.25 was allowed and predicting no change gives 0.44. That supports a large change's direction, and not its size. The other quantities are unchecked. No measured shift was compared for Nd. No measured shift was compared for Sn.", "limits": "There is no silicon channel, gate metal or fixed charge, and the layer was put at the interface by hand. The potentials have no explicit long-range electrostatics. PET-MAD's energies favour large dipoles more than r²SCAN's do, so it probably exaggerates differences between layers. The slab's free faces can set its gap. The melt's height is fixed by an assumed volume for each oxide, which the added thickness mostly repeats.", "note": "This is one small glass. Its step scatters from glass to glass by 0.6 to 1.2 V, depending on the layer, so only the mean of many is a prediction. A state's shares are as our DFT code divides it among the atoms, and another division would give other shares.", "caution": "Some of these results are doubtful; see the notes after them.", "zero_of_the_shifts": "The blank only adds HfO₂ to HfO₂, which should shift nothing, yet its vacuum step lies 0.26 ± 0.05 V from that of the stack with no layer, for an unknown cause. So the zero of these shifts is unsure by about that much, and those from the blank were mostly more negative than the measured ones. This layer's mean shift is negative from the blank and positive from the stack with no layer, so the calculation doesn't show which way it moves a threshold.", "threshold_shift_of_all_cells_V": {"mean": -0.174, "standard_error": 0.07, "cells": 122, "mean_from_the_stack_with_no_layer": 0.072}, "r2SCAN": {"vacuum_step_hafnia_less_silica_eV": -1.785, "slab_gap_eV": 3.047, "highest_filled_state_shares": {"O": 0.95, "Si": 0.0, "Hf": 0.03, "Sn": 0.01, "Nd": 0.0}, "lowest_empty_state_shares": {"O": 0.59, "Si": 0.01, "Hf": 0.08, "Sn": 0.29, "Nd": 0.02}, "threshold_shift_V": 0.145, "largest_force_left_eV_per_angstrom": 0.091, "dopants": {"Nd": {"effective_coordination_number": 5.59, "oxygen_bond_angstrom": 2.443, "share_of_its_oxygens_on_Si": 0.29, "share_of_its_oxygens_on_Hf": 0.64}, "Sn": {"effective_coordination_number": 4.43, "oxygen_bond_angstrom": 2.001, "share_of_its_oxygens_on_Si": 0.32, "share_of_its_oxygens_on_Hf": 0.72}}, "Si_O_Si_bridges": 42, "oxygens_on_one_Si": 12, "O_O_bonds": 0}, "HSE06_on_that_structure": {"vacuum_step_hafnia_less_silica_eV": -1.943, "slab_gap_eV": 4.14}, "structure_from_the_learned_potentials": {"cell_angstrom": [10.5, 10.5, 29.0], "elements": "O O Si O Si O Si O O O O Si O Si O O Si O O O O O O Si O O O O Si O O O Si Si Si O O Si O O Si O Si O O Si Si O O Si O Si Si O Si Si O O O O O O O O O O O Si O O Si Si O O Hf Hf O O O Hf Hf O O O O Hf Hf O Hf O Hf Hf O O O O O O O Hf Hf O O O O O O O O O Hf Hf O O O Hf Hf O O Hf O Hf O O O O Hf O Hf Hf O Hf Hf O O O O O Hf O Hf O O O Sn Sn O Sn Sn O Nd O O O O Sn O O O O O Nd Sn O O O O", "tags": "00001100111011010101000000110000100001011011001110101111010001100100101011122122111212212221211121221111211112211212122221222111222112221212122111111111111111111111111", "positions_angstrom": [[2.664, 7.051, 7.31], [5.564, 3.476, 7.782], [6.219, 0.589, 6.812], [2.446, 10.055, 8.722], [5.433, 3.85, 11.516], [5.763, 0.485, 10.262], [6.163, 3.412, 6.281], [1.375, 8.033, 5.278], [9.37, 8.907, 12.003], [6.729, 6.507, 9.859], [0.548, 6.803, 13.616], [8.824, 4.387, 7.099], [6.03, 8.853, 11.973], [3.606, 0.582, 13.919], [7.292, 1.156, 7.924], [1.467, 4.887, 11.869], [5.41, 6.345, 5.788], [3.99, 6.995, 9.714], [6.736, 7.254, 5.478], [0.017, 9.879, 9.878], [0.376, 8.959, 7.529], [8.032, 5.595, 7.779], [9.531, 3.603, 8.34], [0.558, 3.048, 8.362], [3.46, 4.846, 8.36], [6.916, 9.828, 6.077], [7.01, 4.172, 11.241], [8.022, 1.926, 10.361], [0.179, 8.973, 5.931], [4.008, 6.889, 5.094], [3.392, 2.081, 8.382], [5.607, 4.732, 5.464], [0.617, 3.594, 11.359], [7.649, 8.38, 6.269], [3.836, 6.4, 8.237], [9.908, 4.815, 5.959], [5.872, 1.86, 5.815], [9.261, 9.002, 10.41], [5.21, 6.528, 7.386], [1.615, 7.925, 9.804], [8.248, 3.115, 11.418], [7.77, 8.082, 7.88], [3.001, 7.878, 10.643], [9.128, 7.446, 9.849], [9.162, 8.438, 5.632], [3.307, 0.58, 7.76], [7.907, 6.832, 8.867], [8.312, 2.596, 12.952], [9.561, 4.024, 11.165], [0.934, 4.253, 5.853], [0.708, 2.422, 12.455], [4.21, 3.451, 8.646], [7.244, 0.735, 9.572], [5.404, 2.857, 12.812], [1.117, 9.198, 8.93], [5.076, 9.991, 11.404], [0.987, 2.714, 5.232], [4.651, 3.37, 10.21], [1.383, 4.032, 7.383], [1.86, 5.415, 5.22], [4.829, 0.07, 7.508], [1.112, 3.09, 9.882], [7.989, 9.848, 9.895], [2.594, 0.757, 6.304], [7.766, 3.491, 6.3], [4.529, 0.386, 12.641], [0.278, 0.039, 5.424], [2.464, 6.873, 5.69], [3.709, 9.301, 10.845], [0.528, 1.597, 7.613], [1.823, 6.111, 12.892], [1.073, 1.298, 6.083], [5.093, 6.825, 20.263], [7.677, 3.635, 19.771], [6.149, 4.993, 19.288], [2.411, 8.704, 23.486], [0.94, 8.707, 22.092], [10.004, 4.754, 17.915], [8.911, 8.716, 21.885], [2.413, 1.702, 23.485], [9.368, 8.658, 19.767], [9.82, 0.037, 20.286], [4.569, 8.858, 18.231], [1.265, 10.456, 23.906], [4.369, 0.117, 15.283], [2.412, 5.2, 23.483], [10.329, 3.454, 22.37], [1.586, 5.237, 16.694], [7.666, 5.206, 23.47], [3.71, 6.953, 23.855], [5.075, 6.955, 22.38], [0.855, 3.258, 17.628], [3.709, 10.454, 23.861], [6.566, 4.333, 17.467], [6.771, 8.961, 16.159], [2.495, 0.057, 19.102], [8.912, 1.705, 21.888], [8.382, 6.488, 16.843], [0.944, 5.203, 22.087], [5.073, 10.455, 22.382], [3.121, 5.201, 19.808], [6.75, 5.232, 14.351], [4.674, 1.733, 17.957], [0.18, 8.861, 18.281], [3.657, 8.709, 21.9], [2.132, 10.383, 13.858], [10.151, 6.875, 20.284], [4.783, 3.671, 20.22], [7.603, 9.018, 18.993], [6.187, 8.706, 22.086], [5.076, 3.454, 22.379], [10.2, 6.032, 16.156], [2.819, 8.023, 16.628], [6.189, 1.703, 22.093], [8.124, 7.574, 13.97], [10.33, 6.955, 22.368], [8.943, 1.869, 19.72], [8.962, 6.958, 23.838], [6.519, 10.453, 23.904], [7.664, 8.706, 23.471], [8.915, 5.207, 21.885], [0.891, 1.422, 14.143], [1.265, 3.455, 23.906], [8.96, 10.458, 23.848], [3.661, 1.702, 21.899], [2.345, 3.375, 19.078], [3.467, 5.818, 16.339], [2.732, 5.464, 14.117], [7.667, 1.704, 23.476], [10.327, 10.458, 22.373], [3.709, 3.45, 23.855], [5.793, 8.699, 19.726], [3.703, 1.51, 19.615], [6.189, 5.206, 22.085], [6.52, 3.458, 23.901], [1.268, 6.952, 23.901], [9.924, 10.499, 14.526], [8.96, 3.456, 23.841], [9.166, 5.15, 19.729], [3.661, 5.201, 21.899], [7.095, 6.961, 15.513], [0.943, 1.706, 22.09], [6.521, 6.957, 23.899], [7.575, 6.334, 19.533], [4.714, 8.95, 16.236], [6.386, 2.404, 17.344], [2.278, 6.934, 19.447], [9.929, 8.515, 13.831], [7.883, 3.651, 14.545], [9.552, 4.59, 15.011], [8.9, 10.194, 16.7], [7.582, 1.181, 18.346], [3.053, 2.15, 14.026], [4.247, 5.468, 18.194], [4.374, 4.164, 15.747], [2.218, 8.672, 18.463], [10.216, 3.426, 20.272], [10.155, 8.085, 15.763], [0.965, 2.374, 15.858], [4.744, 5.167, 12.205], [7.41, 2.091, 15.675], [6.742, 6.789, 12.035], [4.073, 3.927, 13.848], [10.142, 1.766, 18.114], [4.99, 7.059, 15.559], [5.089, 0.025, 20.287], [2.689, 7.216, 12.085]]}, "structure_after_r2SCAN": {"cell_angstrom": [10.5, 10.5, 29.0], "elements": "O O Si O Si O Si O O O O Si O Si O O Si O O O O O O Si O O O O Si O O O Si Si Si O O Si O O Si O Si O O Si Si O O Si O Si Si O Si Si O O O O O O O O O O O Si O O Si Si O O Hf Hf O O O Hf Hf O O O O Hf Hf O Hf O Hf Hf O O O O O O O Hf Hf O O O O O O O O O Hf Hf O O O Hf Hf O O Hf O Hf O O O O Hf O Hf Hf O Hf Hf O O O O O Hf O Hf O O O Sn Sn O Sn Sn O Nd O O O O Sn O O O O O Nd Sn O O O O", "tags": "00001100111011010101000000110000100001011011001110101111010001100100101011122122111212212221211121221111211112211212122221222111222112221212122111111111111111111111111", "positions_angstrom": [[2.664, 7.051, 7.31], [5.564, 3.476, 7.782], [6.219, 0.589, 6.812], [2.446, 10.055, 8.722], [5.361, 3.804, 11.524], [5.703, 0.462, 10.228], [6.163, 3.412, 6.281], [1.375, 8.033, 5.278], [9.488, 9.054, 11.971], [6.742, 6.522, 9.856], [0.433, 6.841, 13.686], [8.824, 4.387, 7.099], [5.917, 8.885, 12.015], [3.444, 0.623, 13.816], [7.292, 1.156, 7.924], [1.305, 4.936, 11.867], [5.41, 6.345, 5.788], [3.938, 6.987, 9.734], [6.736, 7.254, 5.478], [-0.018, 9.946, 9.821], [0.376, 8.959, 7.529], [8.032, 5.595, 7.779], [9.531, 3.603, 8.34], [0.558, 3.048, 8.362], [3.46, 4.846, 8.36], [6.916, 9.828, 6.077], [6.922, 4.203, 11.267], [7.918, 1.953, 10.333], [0.179, 8.973, 5.931], [4.008, 6.889, 5.094], [3.392, 2.081, 8.382], [5.607, 4.732, 5.464], [0.516, 3.619, 11.332], [7.649, 8.38, 6.269], [3.836, 6.4, 8.237], [9.908, 4.815, 5.959], [5.872, 1.86, 5.815], [9.254, 9.041, 10.388], [5.21, 6.528, 7.386], [1.546, 7.941, 9.793], [8.164, 3.134, 11.382], [7.77, 8.082, 7.88], [2.918, 7.874, 10.639], [9.143, 7.482, 9.844], [9.162, 8.438, 5.632], [3.307, 0.58, 7.76], [7.929, 6.839, 8.87], [8.225, 2.59, 12.905], [9.466, 4.038, 11.101], [0.934, 4.253, 5.853], [0.58, 2.444, 12.421], [4.21, 3.451, 8.646], [7.192, 0.727, 9.56], [5.383, 2.884, 12.877], [1.095, 9.233, 8.921], [4.989, 10.008, 11.38], [0.987, 2.714, 5.232], [4.634, 3.299, 10.209], [1.383, 4.032, 7.383], [1.86, 5.415, 5.22], [4.829, 0.07, 7.508], [1.092, 3.113, 9.888], [7.948, 9.858, 9.92], [2.594, 0.757, 6.304], [7.766, 3.491, 6.3], [4.381, 0.471, 12.54], [0.278, 0.039, 5.424], [2.464, 6.873, 5.69], [3.631, 9.287, 10.841], [0.528, 1.597, 7.613], [1.674, 6.145, 12.89], [1.073, 1.298, 6.083], [4.753, 6.856, 20.14], [7.364, 3.673, 19.702], [5.842, 5.0, 19.177], [2.058, 8.735, 23.356], [0.588, 8.738, 21.963], [9.764, 4.814, 17.824], [8.558, 8.746, 21.756], [2.06, 1.734, 23.356], [9.056, 8.703, 19.639], [9.484, 0.082, 20.154], [4.334, 8.88, 18.08], [0.912, 10.487, 23.777], [4.211, 0.139, 15.176], [2.059, 5.232, 23.354], [9.976, 3.485, 22.241], [1.337, 5.229, 16.57], [7.312, 5.237, 23.34], [3.357, 6.984, 23.726], [4.722, 6.986, 22.251], [0.57, 3.268, 17.532], [3.356, 10.485, 23.731], [6.298, 4.318, 17.39], [6.56, 8.998, 16.005], [2.185, 0.062, 18.934], [8.559, 1.736, 21.758], [8.057, 6.342, 16.653], [0.591, 5.234, 21.958], [4.72, 10.486, 22.253], [2.812, 5.233, 19.683], [6.5, 5.263, 14.221], [4.317, 1.736, 17.817], [-0.138, 8.935, 18.146], [3.304, 8.74, 21.77], [1.976, 10.416, 13.778], [9.821, 6.912, 20.157], [4.46, 3.693, 20.105], [7.304, 9.065, 18.859], [5.834, 8.737, 21.957], [4.723, 3.485, 22.25], [9.932, 5.996, 16.04], [2.555, 8.048, 16.472], [5.836, 1.734, 21.964], [7.933, 7.508, 13.721], [9.977, 6.986, 22.239], [8.59, 1.911, 19.58], [8.609, 6.989, 23.709], [6.166, 10.484, 23.775], [7.311, 8.737, 23.342], [8.562, 5.238, 21.756], [0.7, 1.415, 14.093], [0.912, 3.486, 23.777], [8.607, 10.489, 23.719], [3.308, 1.733, 21.77], [2.039, 3.382, 18.981], [3.218, 5.821, 16.236], [2.606, 5.468, 14.076], [7.314, 1.735, 23.346], [9.974, 10.489, 22.243], [3.356, 3.481, 23.726], [5.502, 8.724, 19.604], [3.376, 1.52, 19.487], [5.836, 5.237, 21.956], [6.167, 3.489, 23.772], [0.914, 6.983, 23.772], [9.739, 10.513, 14.528], [8.607, 3.487, 23.712], [8.848, 5.19, 19.602], [3.308, 5.232, 21.77], [6.893, 7.028, 15.34], [0.59, 1.737, 21.961], [6.168, 6.988, 23.77], [7.255, 6.371, 19.366], [4.489, 8.955, 16.105], [6.003, 2.421, 17.162], [1.955, 6.957, 19.256], [9.709, 8.519, 13.799], [7.61, 3.656, 14.423], [9.315, 4.514, 14.932], [8.589, 10.289, 16.608], [7.226, 1.235, 18.201], [2.909, 2.189, 13.937], [3.963, 5.47, 18.087], [4.177, 4.14, 15.727], [1.892, 8.697, 18.279], [9.887, 3.45, 20.136], [9.71, 8.078, 15.722], [0.826, 2.353, 15.803], [4.569, 5.104, 12.14], [7.098, 2.106, 15.545], [6.418, 6.753, 11.976], [3.949, 3.931, 13.816], [9.775, 1.812, 17.951], [4.779, 7.064, 15.473], [4.758, 0.039, 20.16], [2.572, 7.228, 12.086]]}, "notes_on_the_results": {"known_limit": "Where our DFT code holds a lanthanide's 4f shell in the core, it uses pslibrary's PAW files with an added f projector. That projector was set by agreement with VASP, so a repeat in VASP isn't wholly independent. "}, "run_times": ["melt and quench of 2 cells with the learned potential PET-MAD, 64 runs (167 atoms): 2,183 to 5,127 s each on 4 vCPUs (AMD EPYC, Intel Xeon).", "r²SCAN relaxation in our DFT code, 128 runs (167 atoms): 126 to 1,354 s each on 16 vCPUs (AMD EPYC, Intel Xeon).", "HSE06 single point in our DFT code, 3 runs (167 atoms): 932 to 1,155 s each on 16 vCPUs (Intel Xeon)."]}